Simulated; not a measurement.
{"formula": "C20H28Cd3N2O20", "space_group": "P-1", "property": "refractive index and optical absorption", "method": {"name": "r²SCAN+rVV10 by independent particles, moved to HSE06's gap, without excitons, local fields, phonons or spin–orbit coupling", "program": "dft", "known_error": "In our tests on 54 crystals with direct gaps over 1.2 eV, it missed the refractive index measured below the gap by 3% on average, while Abbe numbers were about a quarter too high, and absorption near the edge was often only half the measured."}, "notes": ["Local fields, which are strong in a molecule or a molecular ion, would lower the index most along its bonds, and can halve the birefringence, though they hardly changed a carbonate's.", "Coordinates of k are in the reciprocal axes of the conventional cell.", "The remaining notes are on the crystal's structure and ground state.", "The gap in r²SCAN+rVV10 is typically 20 to 30% too narrow, by our tests."], "values": {"refractive_index_at_long_wavelengths": 1.72, "electronic_permittivity": 2.96, "refractive_index_at_589_nm": 1.76, "refractive_index_at_589_nm_by_polarisation": {"at 30° from a": 1.55, "nearly perpendicular to the ab plane": 1.85, "at 48° from b": 1.86}, "birefringence_at_long_wavelengths": 0.275, "birefringence_at_589_nm": 0.31, "abbe_number": 25, "onset_of_direct_absorption_at_1_per_μm_eV": 4.15, "onset_above_band_gap_eV": 0.07, "onset_of_direct_absorption_at_10_per_μm_eV": 4.3, "direct_absorption_at_589_nm_per_μm": 0, "efficiency_of_an_ideal_solar_cell_0.5_μm_thick_by_direct_absorption_percent": 0.0}, "structure": {"cell": {"a": 7.594, "b": 8.838, "c": 11.295, "alpha": 67.97, "beta": 77.44, "gamma": 72.35}, "sites": [["N", "2i", 0.439, 0.4145, 0.7488], ["H", "2i", 0.0286, 0.7112, 0.4455], ["H", "2i", 0.0225, 0.6746, 0.7032], ["H", "2i", 0.0426, 0.9261, 0.2571], ["H", "2i", 0.0536, 0.1093, 0.1895], ["H", "2i", 0.0469, 0.134, 0.3698], ["H", "2i", 0.1406, 0.1245, 0.5542], ["H", "2i", 0.2065, 0.6055, 0.8771], ["H", "2i", 0.2687, 0.654, 0.2485], ["H", "2i", 0.3451, 0.9789, 0.4125], ["H", "2i", 0.3177, 0.2655, 0.2551], ["H", "2i", 0.2198, 0.8827, 0.532], ["H", "2i", 0.3477, 0.759, 0.3239], ["H", "2i", 0.392, 0.5408, 0.7033], ["H", "2i", 0.3855, 0.8652, 0.0761], ["Cd", "1a", 0, 0, 0], ["Cd", "2i", 0.2366, 0.3023, 0.683], ["C", "2i", 0.1031, 0.5755, 0.1206], ["C", "2i", 0.2442, 0.4462, 0.0711], ["C", "2i", 0.2809, 0.4857, 0.9381], ["C", "2i", 0.3314, 0.5082, 0.4381], ["C", "2i", 0.342, 0.2953, 0.1516], ["C", "2i", 0.3707, 0.6386, 0.3099], ["C", "2i", 0.4122, 0.3742, 0.8841], ["C", "2i", 0.4152, 0.9771, 0.8206], ["C", "2i", 0.4779, 0.1857, 0.0971], ["C", "2i", 0.4881, 0.776, 0.0361], ["O", "2i", 0.0214, 0.5292, 0.2344], ["O", "2i", 0.0508, 0.7838, 0.6817], ["O", "2i", 0.065, 0.1941, 0.6073], ["O", "2i", 0.0975, 0.9998, 0.177], ["O", "2i", 0.0762, 0.7236, 0.0445], ["O", "2i", 0.184, 0.5516, 0.5088], ["O", "2i", 0.2262, 0.9919, 0.4679], ["O", "2i", 0.2698, 0.0593, 0.8717], ["O", "2i", 0.4401, 0.3657, 0.4707], ["O", "2i", 0.4697, 0.0378, 0.7031]], "relaxed_in": "r²SCAN+rVV10", "starting_structure": "a measured one from the Crystallography Open Database"}, "ground_state": {"method": "r²SCAN+rVV10", "program": "dft", "energy_above_hull_meV_per_atom": 108, "magnetic_order": "none"}, "notes_on_the_results": {"notes": ["Every transition is moved up by 0.85 eV, which makes the least direct gap 4.14 eV, as in HSE06. The band gap in HSE06 is 4.09 eV, and without phonons nothing is absorbed between the two.", "The transition across r²SCAN+rVV10's least direct gap, at a point near k = (−0.37, 0.22, 0.35), is weak: its Kane energy 2|p|²/m is 0.08 eV, as a mean over polarisations. The first transition at that point whose mean Kane energy is 1 eV or more lies 1.01 eV higher.", "Some polarisation reaches 1 per μm at 4.14 eV, and each has done so by 4.56 eV. But they don't all reach it at once until 5.10 eV.", "Up to 11 eV, the mean ε₂, smoothed by 0.1 eV, has 6 peaks, of which the lowest in energy and the most prominent are 1.6 at 4.4 eV, 2.7 at 5.5 eV, 1.7 at 6.8 eV and 1.6 at 7.9 eV.", "The onsets share the error of HSE06's gap. In our tests on crystals other than halides to which it gave 4 to 6 eV, HSE06 missed 14 measured band gaps by 0.4 eV on average, nearly always too narrow, and 28 edges of absorption by as much, either way."]}, "run_times": {"this_property": ["HSE06 single point with band energies (73 atoms, 12 k-points, bands at 7 k-points): 47 s on 32 vCPUs (AMD EPYC).", "r²SCAN+rVV10 single point with independent-particle optics (73 atoms, 24 k-points, 316 bands, k·p interpolation between the k-points): 76 s on 16 vCPUs (AMD EPYC).", "r²SCAN+rVV10 single point with independent-particle optics (73 atoms, 24 k-points, 1 k-point for the optics, 100 empty bands): 48 s on 16 vCPUs (AMD EPYC).", "Together these used 58 vCPU-minutes."]}}